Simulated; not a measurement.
{"material": "amorphous Al₀.₇B₀.₃O₁.₅ on GaN", "family": "amorphous insulators on GaN and silicon carbide", "design": {"channel": "GaN", "host": "Al", "guest": "B", "share": 0.3, "nitrogen": 0}, "what": "one periodic stack of amorphous Al₀.₇B₀.₃O₁.₅ and GaN(0001), with two interfaces", "formula": "Al38Ga120B16H18N120O90", "method": "Quenched from the melt with the learned potential PET-MAD, and partly relaxed in r²SCAN with the channel's inner planes held. The barriers use this stack's line-up, HSE06 edges for the channel, and dielectric-dependent PBE0 edges for the vibrating glass. The channel is two mirrored halves, whose backs are capped with hydrogen and face each other across a gap.", "check_against_measurements": {"summary": "Barriers for holes were compared with 18 photoemission values from three groups, mostly of simple oxides on GaN. A change of insulator within one group's values was 0.63 eV off, against 1.03 eV for predicting no change, but among the metal oxides alone it was hardly better than predicting no change. Barriers for electrons failed the same check (1.6 eV off, no better than no change), and oxynitrides, the interface's own dipole and the other properties are unchecked.", "properties": {"barrier for holes": {"bar": "missed, with an error in a change of 0.63 eV, where 0.5 was allowed and predicting no change gives 1.03", "least_change_taken_as_resolved": "0.65 eV"}}, "failed": {"barrier for electrons": "an error in a change of 1.63 eV, against a bar of 0.50 and 1.60 for predicting no change"}}, "known_limit": "Against 12 measured cases on GaN and SiC, ten of this method's conduction edges were within about 0.8 eV, as often high as low. MgO's was about 3 eV too low, and that of an oxide of Al and Ti 1.5 eV too high. So a change in the barrier for electrons between insulators was no better than predicting none.", "caveats": ["By our own rule, a cell is partly crystallised if its cations' strongest Bragg peak is over half a perfect crystal's. Glassy ones have 0.15 to 0.4 of it, and some lie between.", "The hybrid's gaps of these glasses can miss those of real films by about 2 eV either way. Silica's is 9.9 eV against a measured 8.9 (Afanas'ev and Stesmans, 2000), and MgO's barriers on GaN are 2.3 eV for holes and 0.1 for electrons, against a measured 1.2 and 2.8 (Supardan and colleagues, 2019)."], "against_photoemission": "This very pair wasn't compared. In the check's Al₂O₃ on GaN, the insulator's conduction edge over the channel's valence edge is 0.13 eV above the median of 3 series of measurements (whose values span 0.8 eV), and the barrier for holes is within 0.1 eV of the median of 2 series of measurements (whose values span 0.8 eV). This design may miss by another amount.", "quench_ps": 13.8, "partly_crystallised": false, "strongest_bragg_peak_of_the_cations": 0.162, "barriers_ev": {"electrons": 2.444, "holes": 2.563}, "r2scan_gap_at_one_k_point_ev": 2.365, "largest_force_left_ev_angstrom": 0.05, "structure_from_learned_potential": {"lattice_angstrom": [[9.567, 5.524, 0.0], [-9.567, 5.524, 0.0], [0.0, 0.0, 46.738]], "sites_fractional": [["Ga", 0.0018, 0.4937, 0.5981], ["Ga", 0.1696, 0.8267, 0.5993], ["Ga", 0.0075, 0.0037, 0.5974], ["Ga", 0.173, 0.3259, 0.5992], ["Ga", 0.3397, 0.6658, 0.5983], ["Ga", 0.3305, 0.161, 0.601], ["Ga", 0.5048, 0.4977, 0.6021], ["Ga", 0.6706, 0.839, 0.6009], ["Ga", 0.4952, 0.9939, 0.6025], ["Ga", 0.6696, 0.3338, 0.6008], ["Ga", 0.8375, 0.6708, 0.6034], ["Ga", 0.8335, 0.1625, 0.599], ["N", 0.1689, 0.6605, 0.5855], ["N", 0.3333, 0.9964, 0.5864], ["N", 0.1712, 0.1623, 0.5834], ["N", 0.3393, 0.4983, 0.5869], ["N", 0.5032, 0.8342, 0.5859], ["N", 0.5002, 0.329, 0.5879], ["N", 0.6711, 0.6696, 0.5883], ["N", 0.8373, 0.9988, 0.5859], ["N", 0.6634, 0.163, 0.5875], ["N", 0.837, 0.504, 0.5872], ["N", 0.0023, 0.8305, 0.5874], ["N", 0.004, 0.3277, 0.586], ["Ga", 0.1671, 0.666, 0.5442], ["Ga", 0.3338, 0.0002, 0.545], ["Ga", 0.1677, 0.1662, 0.5433], ["Ga", 0.3345, 0.4995, 0.545], ["Ga", 0.5008, 0.8344, 0.5447], ["Ga", 0.4994, 0.3324, 0.5456], ["Ga", 0.6675, 0.6673, 0.5459], ["Ga", 0.8334, 0.9996, 0.5444], ["Ga", 0.6652, 0.1658, 0.5454], ["Ga", 0.8335, 0.5012, 0.5452], ["Ga", 0.9998, 0.832, 0.5451], ["Ga", 0.0008, 0.3322, 0.5445], ["N", 0.0, 0.5, 0.5311], ["N", 0.1667, 0.8333, 0.5311], ["N", 0.0, 0.0, 0.5311], ["N", 0.1667, 0.3333, 0.5311], ["N", 0.3333, 0.6667, 0.5311], ["N", 0.3333, 0.1667, 0.5311], ["N", 0.5, 0.5, 0.5311], ["N", 0.6667, 0.8333, 0.5311], ["N", 0.5, 0.0, 0.5311], ["N", 0.6667, 0.3333, 0.5311], ["N", 0.8333, 0.6667, 0.5311], ["N", 0.8333, 0.1667, 0.5311], ["Ga", 0.0, 0.5, 0.4892], ["Ga", 0.1667, 0.8333, 0.4892], ["Ga", 0.0, 0.0, 0.4892], ["Ga", 0.1667, 0.3333, 0.4892], ["Ga", 0.3333, 0.6667, 0.4892], ["Ga", 0.3333, 0.1667, 0.4892], ["Ga", 0.5, 0.5, 0.4892], ["Ga", 0.6667, 0.8333, 0.4892], ["Ga", 0.5, 0.0, 0.4892], ["Ga", 0.6667, 0.3333, 0.4892], ["Ga", 0.8333, 0.6667, 0.4892], ["Ga", 0.8333, 0.1667, 0.4892], ["N", 0.1667, 0.6667, 0.4755], ["N", 0.3333, 1.0, 0.4755], ["N", 0.1667, 0.1667, 0.4755], ["N", 0.3333, 0.5, 0.4755], ["N", 0.5, 0.8333, 0.4755], ["N", 0.5, 0.3333, 0.4755], ["N", 0.6667, 0.6667, 0.4755], ["N", 0.8333, 1.0, 0.4755], ["N", 0.6667, 0.1667, 0.4755], ["N", 0.8333, 0.5, 0.4755], ["N", 0.0, 0.8333, 0.4755], ["N", 1.0, 0.3333, 0.4755], ["Ga", 0.1667, 0.6667, 0.4336], ["Ga", 0.3333, 1.0, 0.4336], ["Ga", 0.1667, 0.1667, 0.4336], ["Ga", 0.3333, 0.5, 0.4336], ["Ga", 0.5, 0.8333, 0.4336], ["Ga", 0.5, 0.3333, 0.4336], ["Ga", 0.6667, 0.6667, 0.4336], ["Ga", 0.8333, 1.0, 0.4336], ["Ga", 0.6667, 0.1667, 0.4336], ["Ga", 0.8333, 0.5, 0.4336], ["Ga", 0.0, 0.8333, 0.4336], ["Ga", 1.0, 0.3333, 0.4336], ["N", 0.0, 0.5, 0.4199], ["N", 0.1667, 0.8333, 0.4199], ["N", 0.0, 0.0, 0.4199], ["N", 0.1667, 0.3333, 0.4199], ["N", 0.3333, 0.6667, 0.4199], ["N", 0.3333, 0.1667, 0.4199], ["N", 0.5, 0.5, 0.4199], ["N", 0.6667, 0.8333, 0.4199], ["N", 0.5, 0.0, 0.4199], ["N", 0.6667, 0.3333, 0.4199], ["N", 0.8333, 0.6667, 0.4199], ["N", 0.8333, 0.1667, 0.4199], ["Ga", 0.0, 0.5, 0.378], ["Ga", 0.1667, 0.8333, 0.378], ["Ga", 0.0, 0.0, 0.378], ["Ga", 0.1667, 0.3333, 0.378], ["Ga", 0.3333, 0.6667, 0.378], ["Ga", 0.3333, 0.1667, 0.378], ["Ga", 0.5, 0.5, 0.378], ["Ga", 0.6667, 0.8333, 0.378], ["Ga", 0.5, 0.0, 0.378], ["Ga", 0.6667, 0.3333, 0.378], ["Ga", 0.8333, 0.6667, 0.378], ["Ga", 0.8333, 0.1667, 0.378], ["N", 0.1667, 0.6667, 0.3643], ["N", 0.3333, 1.0, 0.3643], ["N", 0.1667, 0.1667, 0.3643], ["N", 0.3333, 0.5, 0.3643], ["N", 0.5, 0.8333, 0.3643], ["N", 0.5, 0.3333, 0.3643], ["N", 0.6667, 0.6667, 0.3643], ["N", 0.8333, 1.0, 0.3643], ["N", 0.6667, 0.1667, 0.3643], ["N", 0.8333, 0.5, 0.3643], ["N", 0.0, 0.8333, 0.3643], ["N", 1.0, 0.3333, 0.3643], ["H", 0.3333, 1.0, 0.3425], ["H", 0.1667, 0.1667, 0.3425], ["H", 0.3333, 0.5, 0.3425], ["H", 0.5, 0.8333, 0.3425], ["H", 0.6667, 0.6667, 0.3425], ["H", 0.6667, 0.1667, 0.3425], ["H", 0.8333, 0.5, 0.3425], ["H", 0.0, 0.8333, 0.3425], ["H", 1.0, 0.3333, 0.3425], ["Ga", 0.0195, 0.5057, 0.0011], ["Ga", 0.168, 0.8403, 0.9994], ["Ga", 0.9949, 0.0025, 0.0003], ["Ga", 0.171, 0.3311, 1.0], ["Ga", 0.3165, 0.6538, 0.9993], ["Ga", 0.3353, 0.1782, 0.0023], ["Ga", 0.5002, 0.5147, 0.9984], ["Ga", 0.663, 0.8332, 0.9973], ["Ga", 0.5009, 0.0055, 0.0006], ["Ga", 0.6707, 0.3416, 0.0037], ["Ga", 0.8326, 0.6642, 0.0006], ["Ga", 0.8334, 0.1665, 0.9982], ["N", 0.1688, 0.68, 0.0157], ["N", 0.3353, 0.0083, 0.0136], ["N", 0.1652, 0.1659, 0.015], ["N", 0.3304, 0.4993, 0.0149], ["N", 0.4912, 0.8295, 0.0106], ["N", 0.5034, 0.3464, 0.0135], ["N", 0.6701, 0.6732, 0.0136], ["N", 0.8266, 0.0002, 0.0136], ["N", 0.6681, 0.1699, 0.014], ["N", 0.8458, 0.5026, 0.0142], ["N", 0.9985, 0.8355, 0.0123], ["N", 0.0016, 0.3296, 0.0129], ["Ga", 0.1675, 0.6688, 0.0564], ["Ga", 0.3333, 0.0005, 0.0555], ["Ga", 0.166, 0.1667, 0.0561], ["Ga", 0.3331, 0.4999, 0.0558], ["Ga", 0.4988, 0.832, 0.0542], ["Ga", 0.5, 0.3359, 0.0557], ["Ga", 0.6668, 0.668, 0.0551], ["Ga", 0.8319, 0.9999, 0.055], ["Ga", 0.6675, 0.1665, 0.0557], ["Ga", 0.8363, 0.5013, 0.0559], ["Ga", 0.0002, 0.8338, 0.0549], ["Ga", 0.9999, 0.332, 0.0551], ["N", 0.0, 0.5, 0.0693], ["N", 0.1667, 0.8333, 0.0693], ["N", 0.0, 0.0, 0.0693], ["N", 0.1667, 0.3333, 0.0693], ["N", 0.3333, 0.6667, 0.0693], ["N", 0.3333, 0.1667, 0.0693], ["N", 0.5, 0.5, 0.0693], ["N", 0.6667, 0.8333, 0.0693], ["N", 0.5, 0.0, 0.0693], ["N", 0.6667, 0.3333, 0.0693], ["N", 0.8333, 0.6667, 0.0693], ["N", 0.8333, 0.1667, 0.0693], ["Ga", 0.0, 0.5, 0.1111], ["Ga", 0.1667, 0.8333, 0.1111], ["Ga", 0.0, 0.0, 0.1111], ["Ga", 0.1667, 0.3333, 0.1111], ["Ga", 0.3333, 0.6667, 0.1111], ["Ga", 0.3333, 0.1667, 0.1111], ["Ga", 0.5, 0.5, 0.1111], ["Ga", 0.6667, 0.8333, 0.1111], ["Ga", 0.5, 0.0, 0.1111], ["Ga", 0.6667, 0.3333, 0.1111], ["Ga", 0.8333, 0.6667, 0.1111], ["Ga", 0.8333, 0.1667, 0.1111], ["N", 0.1667, 0.6667, 0.1248], ["N", 0.3333, 1.0, 0.1248], ["N", 0.1667, 0.1667, 0.1248], ["N", 0.3333, 0.5, 0.1248], ["N", 0.5, 0.8333, 0.1248], ["N", 0.5, 0.3333, 0.1248], ["N", 0.6667, 0.6667, 0.1248], ["N", 0.8333, 1.0, 0.1248], ["N", 0.6667, 0.1667, 0.1248], ["N", 0.8333, 0.5, 0.1248], ["N", 0.0, 0.8333, 0.1248], ["N", 1.0, 0.3333, 0.1248], ["Ga", 0.1667, 0.6667, 0.1667], ["Ga", 0.3333, 1.0, 0.1667], ["Ga", 0.1667, 0.1667, 0.1667], ["Ga", 0.3333, 0.5, 0.1667], ["Ga", 0.5, 0.8333, 0.1667], ["Ga", 0.5, 0.3333, 0.1667], ["Ga", 0.6667, 0.6667, 0.1667], ["Ga", 0.8333, 1.0, 0.1667], ["Ga", 0.6667, 0.1667, 0.1667], ["Ga", 0.8333, 0.5, 0.1667], ["Ga", 0.0, 0.8333, 0.1667], ["Ga", 1.0, 0.3333, 0.1667], ["N", 0.0, 0.5, 0.1804], ["N", 0.1667, 0.8333, 0.1804], ["N", 0.0, 0.0, 0.1804], ["N", 0.1667, 0.3333, 0.1804], ["N", 0.3333, 0.6667, 0.1804], ["N", 0.3333, 0.1667, 0.1804], ["N", 0.5, 0.5, 0.1804], ["N", 0.6667, 0.8333, 0.1804], ["N", 0.5, 0.0, 0.1804], ["N", 0.6667, 0.3333, 0.1804], ["N", 0.8333, 0.6667, 0.1804], ["N", 0.8333, 0.1667, 0.1804], ["Ga", 0.0, 0.5, 0.2223], ["Ga", 0.1667, 0.8333, 0.2223], ["Ga", 0.0, 0.0, 0.2223], ["Ga", 0.1667, 0.3333, 0.2223], ["Ga", 0.3333, 0.6667, 0.2223], ["Ga", 0.3333, 0.1667, 0.2223], ["Ga", 0.5, 0.5, 0.2223], ["Ga", 0.6667, 0.8333, 0.2223], ["Ga", 0.5, 0.0, 0.2223], ["Ga", 0.6667, 0.3333, 0.2223], ["Ga", 0.8333, 0.6667, 0.2223], ["Ga", 0.8333, 0.1667, 0.2223], ["N", 0.1667, 0.6667, 0.236], ["N", 0.3333, 1.0, 0.236], ["N", 0.1667, 0.1667, 0.236], ["N", 0.3333, 0.5, 0.236], ["N", 0.5, 0.8333, 0.236], ["N", 0.5, 0.3333, 0.236], ["N", 0.6667, 0.6667, 0.236], ["N", 0.8333, 1.0, 0.236], ["N", 0.6667, 0.1667, 0.236], ["N", 0.8333, 0.5, 0.236], ["N", 0.0, 0.8333, 0.236], ["N", 1.0, 0.3333, 0.236], ["H", 0.3333, 1.0, 0.2578], ["H", 0.1667, 0.1667, 0.2578], ["H", 0.3333, 0.5, 0.2578], ["H", 0.5, 0.8333, 0.2578], ["H", 0.6667, 0.6667, 0.2578], ["H", 0.6667, 0.1667, 0.2578], ["H", 0.8333, 0.5, 0.2578], ["H", 0.0, 0.8333, 0.2578], ["H", 1.0, 0.3333, 0.2578], ["O", 0.657, 0.6974, 0.846], ["O", 0.3686, 0.3682, 0.697], ["O", 0.362, 0.9784, 0.6947], ["O", 0.1221, 0.8683, 0.8798], ["O", 0.222, 0.2897, 0.6339], ["B", 0.0515, 0.0314, 0.9396], ["O", 0.4895, 0.5879, 0.9642], ["O", 0.1601, 0.5428, 0.9713], ["O", 0.6857, 0.9578, 0.869], ["O", 0.8597, 0.9444, 0.6813], ["O", 0.7174, 0.3688, 0.6393], ["Al", 0.557, 0.7353, 0.7173], ["Al", 0.1469, 0.9635, 0.7141], ["O", 0.9948, 0.0539, 0.9636], ["O", 0.5722, 0.0615, 0.7463], ["Al", 0.8617, 0.3578, 0.7107], ["O", 0.8526, 0.8996, 0.8797], ["Al", 0.4181, 0.148, 0.8324], ["B", 0.1373, 0.5361, 0.8403], ["B", 0.0985, 0.5886, 0.709], ["O", 0.8121, 0.1932, 0.9595], ["O", 0.944, 0.1646, 0.794], ["O", 0.0184, 0.4816, 0.638], ["O", 0.4529, 0.4126, 0.7906], ["O", 0.2034, 0.4297, 0.7823], ["Al", 0.4716, 0.584, 0.9274], ["B", 0.267, 0.2544, 0.9427], ["Al", 0.7534, 0.647, 0.8198], ["B", 0.1881, 0.1467, 0.843], ["B", 0.4891, 0.3907, 0.906], ["O", 0.1407, 0.5666, 0.8676], ["O", 0.6638, 0.885, 0.6388], ["Al", 0.4962, 0.97, 0.7117], ["Al", 0.5185, 0.9217, 0.8698], ["O", 0.078, 0.6641, 0.9126], ["O", 0.5538, 0.5328, 0.8982], ["O", 0.79, 0.0031, 0.9172], ["O", 0.5052, 0.0747, 0.8724], ["O", 0.0848, 0.7016, 0.7198], ["O", 0.2493, 0.1463, 0.7205], ["B", 0.4477, 0.3033, 0.7771], ["Al", 0.1004, 0.2986, 0.8057], ["O", 0.6252, 0.5078, 0.6922], ["O", 0.0321, 0.4623, 0.7217], ["O", 0.5137, 0.5767, 0.7384], ["O", 0.0665, 0.0119, 0.8404], ["O", 0.1804, 0.6877, 0.7639], ["O", 0.5508, 0.5033, 0.6402], ["B", 0.7637, 0.4933, 0.9498], ["O", 0.8291, 0.1756, 0.6379], ["Al", 0.3437, 0.0385, 0.9496], ["O", 0.209, 0.9057, 0.7457], ["Al", 0.7718, 0.0464, 0.6676], ["Al", 0.4812, 0.5134, 0.6723], ["B", 0.8556, 0.9016, 0.7113], ["O", 0.6757, 0.8851, 0.9598], ["O", 0.8377, 0.3953, 0.8731], ["Al", 0.2405, 0.5962, 0.7824], ["O", 0.3529, 0.8231, 0.8858], ["O", 0.3807, 0.3687, 0.9248], ["Al", 0.7231, 0.3354, 0.8164], ["O", 0.495, 0.3118, 0.7499], ["B", 0.1557, 0.7591, 0.7441], ["Al", 0.8545, 0.3378, 0.6554], ["Al", 0.6038, 0.7886, 0.8193], ["O", 0.6529, 0.9433, 0.795], ["O", 0.2995, 0.1521, 0.8573], ["B", 0.2562, 0.2263, 0.6983], ["Al", 0.227, 0.6588, 0.8981], ["Al", 0.3353, 0.8225, 0.8219], ["O", 0.204, 0.8715, 0.9603], ["O", 0.1936, 0.2534, 0.8293], ["O", 0.7334, 0.3022, 0.7363], ["O", 0.3303, 0.1852, 0.9616], ["O", 0.8465, 0.4601, 0.6828], ["Al", 0.6666, 0.2049, 0.9475], ["Al", 0.739, 0.5135, 0.6631], ["B", 0.0399, 0.9174, 0.8177], ["Al", 0.1659, 0.4456, 0.9417], ["O", 0.3418, 0.6732, 0.6384], ["O", 0.3013, 0.9967, 0.9147], ["Al", 0.9618, 0.8815, 0.6611], ["O", 0.6002, 0.9533, 0.6851], ["O", 0.394, 0.1695, 0.7925], ["Al", 0.1709, 0.6367, 0.6507], ["Al", 0.9123, 0.2946, 0.8591], ["O", 0.8341, 0.2215, 0.6868], ["Al", 0.7779, 0.1228, 0.8008], ["O", 0.585, 0.2793, 0.8406], ["O", 0.3054, 0.5801, 0.9195], ["O", 0.9053, 0.1594, 0.881], ["O", 0.1199, 0.9427, 0.7952], ["Al", 0.5024, 0.5779, 0.7763], ["B", 0.699, 0.8808, 0.9322], ["Al", 0.5137, 0.4276, 0.7226], ["B", 0.1805, 0.1596, 0.6474], ["O", 0.0067, 0.9, 0.9299], ["Al", 0.288, 0.9568, 0.6594], ["O", 0.6795, 0.3589, 0.9634], ["O", 0.3805, 0.9087, 0.788], ["O", 0.9278, 0.7919, 0.8268], ["O", 0.0358, 0.0275, 0.6366], ["Al", 0.7015, 0.7055, 0.8841], ["O", 0.0205, 0.3577, 0.9212], ["O", 0.8032, 0.615, 0.963], ["O", 0.1739, 0.7923, 0.6383], ["O", 0.6588, 0.6926, 0.7946], ["O", 0.1158, 0.9074, 0.6778], ["O", 0.731, 0.8457, 0.7246], ["O", 0.7857, 0.2222, 0.8314], ["O", 0.7067, 0.199, 0.9117], ["Al", 0.9046, 0.5558, 0.895], ["Al", 0.6385, 0.2545, 0.881], ["B", 0.8095, 0.0028, 0.8841], ["O", 0.055, 0.3961, 0.8331], ["O", 0.6265, 0.7595, 0.9152], ["O", 0.5075, 0.068, 0.9616], ["O", 0.1595, 0.1479, 0.926], ["O", 0.2884, 0.1099, 0.6403], ["O", 0.9709, 0.9109, 0.7223], ["O", 0.162, 0.1692, 0.677], ["Al", 0.2786, 0.9901, 0.7792], ["O", 0.4465, 0.9535, 0.6411], ["Al", 0.5101, 0.8877, 0.7688], ["O", 0.5305, 0.3012, 0.8997], ["Al", 0.3083, 0.977, 0.8773], ["O", 0.8496, 0.6959, 0.6459], ["B", 0.6651, 0.1999, 0.7547], ["Al", 0.1239, 0.8454, 0.9206], ["O", 0.496, 0.6757, 0.682], ["O", 0.2174, 0.3351, 0.9604], ["Al", 0.8695, 0.1958, 0.9207], ["O", 0.3178, 0.9568, 0.8366], ["O", 0.6947, 0.2182, 0.7843], ["O", 0.4678, 0.8174, 0.733], ["O", 0.8477, 0.67, 0.8797], ["Al", 0.4987, 0.8221, 0.6564], ["O", 0.775, 0.5075, 0.8113], ["O", 0.4756, 0.8167, 0.8374], ["O", 0.2051, 0.6381, 0.8189], ["O", 0.1853, 0.6209, 0.6865], ["O", 0.7934, 0.4793, 0.9231], ["Al", 0.9688, 0.8494, 0.8663], ["O", 0.4322, 0.6943, 0.784]]}, "structure_after_r2scan": {"lattice_angstrom": [[9.567, 5.524, 0.0], [-9.567, 5.524, 0.0], [0.0, 0.0, 46.738]], "sites_fractional": [["Ga", 0.0005, 0.492, 0.5983], ["Ga", 0.1682, 0.825, 0.5996], ["Ga", 0.0058, 0.0017, 0.5976], ["Ga", 0.1718, 0.3241, 0.5995], ["Ga", 0.338, 0.664, 0.5986], ["Ga", 0.3291, 0.1586, 0.6011], ["Ga", 0.5041, 0.4958, 0.6024], ["Ga", 0.669, 0.8372, 0.601], ["Ga", 0.4938, 0.9922, 0.6026], ["Ga", 0.6687, 0.3319, 0.6007], ["Ga", 0.8364, 0.6691, 0.6034], ["Ga", 0.8323, 0.1608, 0.5992], ["N", 0.1678, 0.659, 0.5857], ["N", 0.3319, 0.9945, 0.5866], ["N", 0.1703, 0.1607, 0.5836], ["N", 0.3383, 0.4966, 0.5873], ["N", 0.5016, 0.8324, 0.5861], ["N", 0.4991, 0.3272, 0.588], ["N", 0.6699, 0.6677, 0.5885], ["N", 0.8359, 0.9973, 0.586], ["N", 0.6626, 0.1614, 0.5875], ["N", 0.8361, 0.5026, 0.5872], ["N", 0.0014, 0.829, 0.5875], ["N", 0.003, 0.3263, 0.5862], ["Ga", 0.167, 0.6659, 0.5443], ["Ga", 0.3337, 1.0, 0.5451], ["Ga", 0.1676, 0.1661, 0.5435], ["Ga", 0.3345, 0.4995, 0.5452], ["Ga", 0.5006, 0.8342, 0.5448], ["Ga", 0.4993, 0.3321, 0.5456], ["Ga", 0.6674, 0.6671, 0.5459], ["Ga", 0.8333, 0.9995, 0.5445], ["Ga", 0.665, 0.1655, 0.5454], ["Ga", 0.8335, 0.5012, 0.5452], ["Ga", 0.9997, 0.8319, 0.5452], ["Ga", 0.0008, 0.3321, 0.5446], ["N", 0.0, 0.5, 0.5311], ["N", 0.1667, 0.8333, 0.5311], ["N", 0.0, 0.0, 0.5311], ["N", 0.1667, 0.3333, 0.5311], ["N", 0.3333, 0.6667, 0.5311], ["N", 0.3333, 0.1667, 0.5311], ["N", 0.5, 0.5, 0.5311], ["N", 0.6667, 0.8333, 0.5311], ["N", 0.5, 0.0, 0.5311], ["N", 0.6667, 0.3333, 0.5311], ["N", 0.8333, 0.6667, 0.5311], ["N", 0.8333, 0.1667, 0.5311], ["Ga", 0.0, 0.5, 0.4892], ["Ga", 0.1667, 0.8333, 0.4892], ["Ga", 0.0, 0.0, 0.4892], ["Ga", 0.1667, 0.3333, 0.4892], ["Ga", 0.3333, 0.6667, 0.4892], ["Ga", 0.3333, 0.1667, 0.4892], ["Ga", 0.5, 0.5, 0.4892], ["Ga", 0.6667, 0.8333, 0.4892], ["Ga", 0.5, 0.0, 0.4892], ["Ga", 0.6667, 0.3333, 0.4892], ["Ga", 0.8333, 0.6667, 0.4892], ["Ga", 0.8333, 0.1667, 0.4892], ["N", 0.1667, 0.6667, 0.4755], ["N", 0.3333, 1.0, 0.4755], ["N", 0.1667, 0.1667, 0.4755], ["N", 0.3333, 0.5, 0.4755], ["N", 0.5, 0.8333, 0.4755], ["N", 0.5, 0.3333, 0.4755], ["N", 0.6667, 0.6667, 0.4755], ["N", 0.8333, 1.0, 0.4755], ["N", 0.6667, 0.1667, 0.4755], ["N", 0.8333, 0.5, 0.4755], ["N", 0.0, 0.8333, 0.4755], ["N", 1.0, 0.3333, 0.4755], ["Ga", 0.1667, 0.6667, 0.4336], ["Ga", 0.3333, 1.0, 0.4336], ["Ga", 0.1667, 0.1667, 0.4336], ["Ga", 0.3333, 0.5, 0.4336], ["Ga", 0.5, 0.8333, 0.4336], ["Ga", 0.5, 0.3333, 0.4336], ["Ga", 0.6667, 0.6667, 0.4336], ["Ga", 0.8333, 1.0, 0.4336], ["Ga", 0.6667, 0.1667, 0.4336], ["Ga", 0.8333, 0.5, 0.4336], ["Ga", 0.0, 0.8333, 0.4336], ["Ga", 1.0, 0.3333, 0.4336], ["N", 0.0, 0.5, 0.4199], ["N", 0.1667, 0.8333, 0.4199], ["N", 0.0, 0.0, 0.4199], ["N", 0.1667, 0.3333, 0.4199], ["N", 0.3333, 0.6667, 0.4199], ["N", 0.3333, 0.1667, 0.4199], ["N", 0.5, 0.5, 0.4199], ["N", 0.6667, 0.8333, 0.4199], ["N", 0.5, 0.0, 0.4199], ["N", 0.6667, 0.3333, 0.4199], ["N", 0.8333, 0.6667, 0.4199], ["N", 0.8333, 0.1667, 0.4199], ["Ga", 0.0, 0.5, 0.378], ["Ga", 0.1667, 0.8333, 0.378], ["Ga", 0.0, 0.0, 0.378], ["Ga", 0.1667, 0.3333, 0.378], ["Ga", 0.3333, 0.6667, 0.378], ["Ga", 0.3333, 0.1667, 0.378], ["Ga", 0.5, 0.5, 0.378], ["Ga", 0.6667, 0.8333, 0.378], ["Ga", 0.5, 0.0, 0.378], ["Ga", 0.6667, 0.3333, 0.378], ["Ga", 0.8333, 0.6667, 0.378], ["Ga", 0.8333, 0.1667, 0.378], ["N", 0.1667, 0.6667, 0.3643], ["N", 0.3333, 1.0, 0.3643], ["N", 0.1667, 0.1667, 0.3643], ["N", 0.3333, 0.5, 0.3643], ["N", 0.5, 0.8333, 0.3643], ["N", 0.5, 0.3333, 0.3643], ["N", 0.6667, 0.6667, 0.3643], ["N", 0.8333, 1.0, 0.3643], ["N", 0.6667, 0.1667, 0.3643], ["N", 0.8333, 0.5, 0.3643], ["N", 0.0, 0.8333, 0.3643], ["N", 1.0, 0.3333, 0.3643], ["H", 0.3333, 1.0, 0.3425], ["H", 0.1667, 0.1667, 0.3425], ["H", 0.3333, 0.5, 0.3425], ["H", 0.5, 0.8333, 0.3425], ["H", 0.6667, 0.6667, 0.3425], ["H", 0.6667, 0.1667, 0.3425], ["H", 0.8333, 0.5, 0.3425], ["H", 0.0, 0.8333, 0.3425], ["H", 1.0, 0.3333, 0.3425], ["Ga", 0.0176, 0.506, 0.001], ["Ga", 0.1659, 0.8398, 0.9994], ["Ga", 0.9929, 0.0026, 0.0003], ["Ga", 0.169, 0.3312, 0.9999], ["Ga", 0.3149, 0.6537, 0.9992], ["Ga", 0.3332, 0.1781, 0.0022], ["Ga", 0.4984, 0.5147, 0.9985], ["Ga", 0.6611, 0.8337, 0.9974], ["Ga", 0.499, 0.0056, 0.0004], ["Ga", 0.6686, 0.3414, 0.0036], ["Ga", 0.83, 0.6642, 0.0005], ["Ga", 0.8309, 0.1669, 0.9978], ["N", 0.1675, 0.6798, 0.0157], ["N", 0.3335, 0.0083, 0.0135], ["N", 0.1635, 0.166, 0.0149], ["N", 0.3285, 0.4993, 0.0149], ["N", 0.4896, 0.8302, 0.0107], ["N", 0.5015, 0.3461, 0.0135], ["N", 0.6681, 0.6736, 0.0136], ["N", 0.8251, 0.0009, 0.0135], ["N", 0.6663, 0.1702, 0.0139], ["N", 0.8438, 0.5027, 0.014], ["N", 0.9966, 0.8354, 0.0123], ["N", 0.9997, 0.3296, 0.0127], ["Ga", 0.1673, 0.6688, 0.0563], ["Ga", 0.3331, 0.0005, 0.0554], ["Ga", 0.1658, 0.1668, 0.056], ["Ga", 0.3328, 0.4998, 0.0558], ["Ga", 0.4984, 0.8321, 0.0542], ["Ga", 0.4997, 0.3359, 0.0556], ["Ga", 0.6666, 0.6681, 0.0551], ["Ga", 0.8316, 0.0001, 0.0549], ["Ga", 0.6674, 0.1665, 0.0556], ["Ga", 0.8361, 0.5013, 0.0558], ["Ga", 0.9998, 0.8338, 0.0548], ["Ga", 0.9997, 0.3319, 0.055], ["N", 0.0, 0.5, 0.0693], ["N", 0.1667, 0.8333, 0.0693], ["N", 0.0, 0.0, 0.0693], ["N", 0.1667, 0.3333, 0.0693], ["N", 0.3333, 0.6667, 0.0693], ["N", 0.3333, 0.1667, 0.0693], ["N", 0.5, 0.5, 0.0693], ["N", 0.6667, 0.8333, 0.0693], ["N", 0.5, 0.0, 0.0693], ["N", 0.6667, 0.3333, 0.0693], ["N", 0.8333, 0.6667, 0.0693], ["N", 0.8333, 0.1667, 0.0693], ["Ga", 0.0, 0.5, 0.1111], ["Ga", 0.1667, 0.8333, 0.1111], ["Ga", 0.0, 0.0, 0.1111], ["Ga", 0.1667, 0.3333, 0.1111], ["Ga", 0.3333, 0.6667, 0.1111], ["Ga", 0.3333, 0.1667, 0.1111], ["Ga", 0.5, 0.5, 0.1111], ["Ga", 0.6667, 0.8333, 0.1111], ["Ga", 0.5, 0.0, 0.1111], ["Ga", 0.6667, 0.3333, 0.1111], ["Ga", 0.8333, 0.6667, 0.1111], ["Ga", 0.8333, 0.1667, 0.1111], ["N", 0.1667, 0.6667, 0.1248], ["N", 0.3333, 1.0, 0.1248], ["N", 0.1667, 0.1667, 0.1248], ["N", 0.3333, 0.5, 0.1248], ["N", 0.5, 0.8333, 0.1248], ["N", 0.5, 0.3333, 0.1248], ["N", 0.6667, 0.6667, 0.1248], ["N", 0.8333, 1.0, 0.1248], ["N", 0.6667, 0.1667, 0.1248], ["N", 0.8333, 0.5, 0.1248], ["N", 0.0, 0.8333, 0.1248], ["N", 1.0, 0.3333, 0.1248], ["Ga", 0.1667, 0.6667, 0.1667], ["Ga", 0.3333, 1.0, 0.1667], ["Ga", 0.1667, 0.1667, 0.1667], ["Ga", 0.3333, 0.5, 0.1667], ["Ga", 0.5, 0.8333, 0.1667], ["Ga", 0.5, 0.3333, 0.1667], ["Ga", 0.6667, 0.6667, 0.1667], ["Ga", 0.8333, 1.0, 0.1667], ["Ga", 0.6667, 0.1667, 0.1667], ["Ga", 0.8333, 0.5, 0.1667], ["Ga", 0.0, 0.8333, 0.1667], ["Ga", 1.0, 0.3333, 0.1667], ["N", 0.0, 0.5, 0.1804], ["N", 0.1667, 0.8333, 0.1804], ["N", 0.0, 0.0, 0.1804], ["N", 0.1667, 0.3333, 0.1804], ["N", 0.3333, 0.6667, 0.1804], ["N", 0.3333, 0.1667, 0.1804], ["N", 0.5, 0.5, 0.1804], ["N", 0.6667, 0.8333, 0.1804], ["N", 0.5, 0.0, 0.1804], ["N", 0.6667, 0.3333, 0.1804], ["N", 0.8333, 0.6667, 0.1804], ["N", 0.8333, 0.1667, 0.1804], ["Ga", 0.0, 0.5, 0.2223], ["Ga", 0.1667, 0.8333, 0.2223], ["Ga", 0.0, 0.0, 0.2223], ["Ga", 0.1667, 0.3333, 0.2223], ["Ga", 0.3333, 0.6667, 0.2223], ["Ga", 0.3333, 0.1667, 0.2223], ["Ga", 0.5, 0.5, 0.2223], ["Ga", 0.6667, 0.8333, 0.2223], ["Ga", 0.5, 0.0, 0.2223], ["Ga", 0.6667, 0.3333, 0.2223], ["Ga", 0.8333, 0.6667, 0.2223], ["Ga", 0.8333, 0.1667, 0.2223], ["N", 0.1667, 0.6667, 0.236], ["N", 0.3333, 1.0, 0.236], ["N", 0.1667, 0.1667, 0.236], ["N", 0.3333, 0.5, 0.236], ["N", 0.5, 0.8333, 0.236], ["N", 0.5, 0.3333, 0.236], ["N", 0.6667, 0.6667, 0.236], ["N", 0.8333, 1.0, 0.236], ["N", 0.6667, 0.1667, 0.236], ["N", 0.8333, 0.5, 0.236], ["N", 0.0, 0.8333, 0.236], ["N", 1.0, 0.3333, 0.236], ["H", 0.3333, 1.0, 0.2578], ["H", 0.1667, 0.1667, 0.2578], ["H", 0.3333, 0.5, 0.2578], ["H", 0.5, 0.8333, 0.2578], ["H", 0.6667, 0.6667, 0.2578], ["H", 0.6667, 0.1667, 0.2578], ["H", 0.8333, 0.5, 0.2578], ["H", 0.0, 0.8333, 0.2578], ["H", 1.0, 0.3333, 0.2578], ["O", 0.6524, 0.695, 0.8467], ["O", 0.3652, 0.3633, 0.6976], ["O", 0.3598, 0.9745, 0.6948], ["O", 0.1154, 0.8641, 0.88], ["O", 0.218, 0.2872, 0.6345], ["B", 0.046, 0.0286, 0.9395], ["O", 0.4861, 0.5855, 0.9642], ["O", 0.1574, 0.5417, 0.9712], ["O", 0.6793, 0.9566, 0.8684], ["O", 0.8561, 0.9405, 0.6818], ["O", 0.7151, 0.3663, 0.6392], ["Al", 0.5514, 0.729, 0.7177], ["Al", 0.1401, 0.9591, 0.7147], ["O", 0.9895, 0.0503, 0.9635], ["O", 0.5679, 0.0565, 0.7467], ["Al", 0.856, 0.3543, 0.7108], ["O", 0.8466, 0.8982, 0.8799], ["Al", 0.4207, 0.1411, 0.8339], ["B", 0.1358, 0.5318, 0.8404], ["B", 0.0912, 0.5868, 0.7094], ["O", 0.8059, 0.1926, 0.9591], ["O", 0.9376, 0.1562, 0.7958], ["O", 0.0159, 0.4793, 0.6382], ["O", 0.4478, 0.409, 0.7913], ["O", 0.1925, 0.4206, 0.7818], ["Al", 0.4668, 0.5825, 0.9276], ["B", 0.2613, 0.2521, 0.9426], ["Al", 0.7479, 0.6453, 0.8198], ["B", 0.1875, 0.1432, 0.8432], ["B", 0.484, 0.3891, 0.906], ["O", 0.1443, 0.567, 0.8676], ["O", 0.6614, 0.8826, 0.6389], ["Al", 0.4933, 0.966, 0.7119], ["Al", 0.5119, 0.9204, 0.8693], ["O", 0.0759, 0.6627, 0.9126], ["O", 0.5488, 0.5315, 0.8985], ["O", 0.7823, 0.0014, 0.9171], ["O", 0.4983, 0.0757, 0.8699], ["O", 0.0788, 0.7008, 0.72], ["O", 0.2427, 0.142, 0.7214], ["B", 0.4431, 0.299, 0.778], ["Al", 0.0961, 0.292, 0.8061], ["O", 0.6213, 0.5023, 0.6927], ["O", 0.0242, 0.4618, 0.7227], ["O", 0.51, 0.5719, 0.739], ["O", 0.0636, 0.0098, 0.841], ["O", 0.1707, 0.6831, 0.7645], ["O", 0.5488, 0.4987, 0.6407], ["B", 0.7598, 0.4922, 0.9499], ["O", 0.826, 0.173, 0.6381], ["Al", 0.339, 0.0373, 0.9493], ["O", 0.2035, 0.9029, 0.7463], ["Al", 0.7688, 0.0438, 0.6678], ["Al", 0.4778, 0.5081, 0.6728], ["B", 0.85, 0.8968, 0.7118], ["O", 0.6697, 0.8849, 0.96], ["O", 0.8363, 0.3963, 0.8732], ["Al", 0.2309, 0.5877, 0.7815], ["O", 0.3518, 0.8254, 0.887], ["O", 0.3747, 0.3659, 0.9246], ["Al", 0.7206, 0.3364, 0.816], ["O", 0.49, 0.3065, 0.7508], ["B", 0.1487, 0.7562, 0.7446], ["Al", 0.8516, 0.3353, 0.6556], ["Al", 0.6001, 0.7872, 0.8205], ["O", 0.6458, 0.9393, 0.7958], ["O", 0.2969, 0.1452, 0.8578], ["B", 0.2523, 0.222, 0.6989], ["Al", 0.2259, 0.6592, 0.8982], ["Al", 0.3274, 0.8149, 0.8213], ["O", 0.1997, 0.8708, 0.9602], ["O", 0.1941, 0.2499, 0.8293], ["O", 0.7261, 0.2967, 0.7361], ["O", 0.325, 0.1835, 0.9615], ["O", 0.8422, 0.4568, 0.6828], ["Al", 0.661, 0.2045, 0.9468], ["Al", 0.734, 0.5099, 0.6631], ["B", 0.0348, 0.9156, 0.8181], ["Al", 0.1612, 0.4441, 0.9415], ["O", 0.339, 0.6711, 0.6388], ["O", 0.2968, 0.997, 0.9144], ["Al", 0.9583, 0.8784, 0.6614], ["O", 0.5975, 0.9502, 0.6853], ["O", 0.3912, 0.1655, 0.7936], ["Al", 0.1679, 0.6341, 0.6512], ["Al", 0.908, 0.2931, 0.8592], ["O", 0.8313, 0.2185, 0.6871], ["Al", 0.772, 0.119, 0.8014], ["O", 0.5844, 0.2841, 0.8406], ["O", 0.3014, 0.5784, 0.9196], ["O", 0.8991, 0.1571, 0.881], ["O", 0.114, 0.9395, 0.7955], ["Al", 0.4958, 0.5737, 0.7768], ["B", 0.6925, 0.8798, 0.9323], ["Al", 0.5101, 0.4226, 0.7233], ["B", 0.1777, 0.1569, 0.6478], ["O", 0.0017, 0.8974, 0.9296], ["Al", 0.2845, 0.9537, 0.6598], ["O", 0.6744, 0.3577, 0.9633], ["O", 0.3754, 0.9047, 0.788], ["O", 0.9209, 0.7911, 0.8274], ["O", 0.0324, 0.0244, 0.6369], ["Al", 0.6965, 0.7035, 0.8845], ["O", 0.0154, 0.3554, 0.9212], ["O", 0.7971, 0.6137, 0.963], ["O", 0.1711, 0.7897, 0.6387], ["O", 0.6507, 0.69, 0.7954], ["O", 0.1119, 0.9049, 0.6784], ["O", 0.725, 0.8411, 0.7249], ["O", 0.7813, 0.2227, 0.8316], ["O", 0.6992, 0.1959, 0.9109], ["Al", 0.9023, 0.5556, 0.8951], ["Al", 0.6351, 0.2561, 0.8802], ["B", 0.8029, 0.0011, 0.884], ["O", 0.0532, 0.3909, 0.834], ["O", 0.6215, 0.7578, 0.9156], ["O", 0.5029, 0.0673, 0.9613], ["O", 0.1538, 0.1453, 0.9258], ["O", 0.2847, 0.1067, 0.6405], ["O", 0.9648, 0.9057, 0.7232], ["O", 0.1592, 0.1658, 0.6774], ["Al", 0.2738, 0.9873, 0.7799], ["O", 0.4439, 0.951, 0.6411], ["Al", 0.5038, 0.8816, 0.769], ["O", 0.5278, 0.3015, 0.8996], ["Al", 0.2999, 0.9754, 0.8769], ["O", 0.847, 0.6935, 0.646], ["B", 0.6596, 0.1953, 0.7547], ["Al", 0.1199, 0.8437, 0.9205], ["O", 0.4919, 0.6704, 0.6823], ["O", 0.2116, 0.3327, 0.9602], ["Al", 0.8635, 0.1944, 0.9204], ["O", 0.3084, 0.9474, 0.8365], ["O", 0.6916, 0.2162, 0.7843], ["O", 0.464, 0.813, 0.7331], ["O", 0.8429, 0.6687, 0.8804], ["Al", 0.4966, 0.8206, 0.6565], ["O", 0.7734, 0.5087, 0.811], ["O", 0.4668, 0.8097, 0.8377], ["O", 0.199, 0.6306, 0.8185], ["O", 0.1789, 0.6179, 0.6871], ["O", 0.7938, 0.4785, 0.9235], ["Al", 0.9628, 0.8479, 0.8667], ["O", 0.422, 0.6874, 0.7835]]}, "definitions": "The barrier for holes is the channel's valence edge less the insulator's, and that for electrons is the insulator's conduction edge less the channel's. By our own rule, the glass's valence edge passes over one filled level for every 20 anions, which in oxides usually puts it 0.2 to 0.7 eV under the highest, and with nitrogen can put it further. Its conduction edge passes over up to as many empty levels that are spread over fewer than ten atoms.", "run_times": ["r²SCAN and HSE06 on the channel's crystal (4 atoms): 11 s on 16 vCPUs (Intel Xeon).", "melt, quench and vibrations of the glass with PET-MAD, 6 runs (125 atoms): 1,975 to 2,068 s each on 4 vCPUs (AMD EPYC).", "r²SCAN relaxation of the glass in the DFT code, 6 runs (125 atoms): 173 to 475 s each on 16 vCPUs (AMD EPYC, Intel Xeon).", "levels of the glass in the DFT code, once with HSE06 and twice with dielectric-dependent PBE0, 6 runs (125 atoms): 209 to 806 s each on 16 vCPUs (AMD EPYC).", "melt and quench of the insulator on the channel with PET-MAD, 10 runs (312 atoms): 1,537 to 1,995 s each on 16 vCPUs (AMD EPYC).", "r²SCAN relaxation of the stack in the DFT code, 10 runs (402 atoms): 448 to 1,365 s each on 16 vCPUs (AMD EPYC, Intel Xeon)."]}